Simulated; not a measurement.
{"formula": "Ca2PtAu3Sn4", "space_group": "P-4m2", "property": "plasma frequency and Fermi velocity", "method": {"name": "r²SCAN", "program": "The DFT code and BoltzTraP2 26.3.1", "known_error": "In our tests on 28 metals, its plasma frequencies missed the measured ones by 13% in the median and were mostly too high, most of all in the magnets Fe and FeSn, at 1.7 and 2.6 times the measured."}, "notes": ["BoltzTraP2 interpolated the bands from 544 irreducible k-points. The sums over the Fermi surface are at 300 K, without spin–orbit coupling. The plasma frequency is Drude's, unscreened. All electrons are taken to have one mean free path λ, which isn't calculated. Correlations that make electrons heavier are left out."], "values": {"plasma_frequency_eV": 5.31, "rms_fermi_velocity_1e5_m_per_s": 7.84, "resistivity_times_mean_free_path_1e-16_ohm_m2": 14.1, "lowest_plasma_frequency_eV": 4.56, "highest_plasma_frequency_eV": 5.64, "resistivity_times_mean_free_path_along_best_axis_1e-16_ohm_m2": 12.3, "resistivity_times_mean_free_path_along_worst_axis_1e-16_ohm_m2": 20.0}, "structure": {"cell": {"a": 4.577, "c": 11.375}, "sites": [["Ca", "2g", 0, 0.5, 0.2283], ["Pt", "1a", 0, 0, 0], ["Au", "1b", 0.5, 0.5, 0], ["Au", "2g", 0, 0.5, 0.6433], ["Sn", "1c", 0.5, 0.5, 0.5], ["Sn", "1d", 0, 0, 0.5], ["Sn", "2g", 0, 0.5, 0.8749]], "relaxed_in": "r²SCAN", "starting_structure": "a calculated one from the Alexandria database"}, "ground_state": {"method": "r²SCAN", "program": "dft", "energy_above_hull_meV_per_atom": 86, "magnetic_order": "none"}, "notes_on_the_results": {"notes": ["The plasma frequency is 5.64 eV in the ab plane and 4.56 along c, with a root mean square of 5.31. On their own k-mesh, these sums have 0.42 states per eV and atom at the Fermi level.", "The resistivity times λ is 12.3 × 10⁻¹⁶ Ω m² in the ab plane and 20.0 along c, with a harmonic mean of 14.1."]}, "run_times": {"this_property": ["r²SCAN single point with band energies (10 atoms, 196 k-points, bands at 40 k-points): 30 s on 4 vCPUs (Intel Xeon).", "r²SCAN single point with band energies, 6 runs (10 atoms, 196 k-points): from 21 s (bands at 92 k-points) to 39 s (bands at 320 k-points) on 16 vCPUs (AMD EPYC), summing to 3.1 min.", "BoltzTraP2, band interpolation and Boltzmann transport, 4 runs (10 atoms, 6 bands): from 6 s (92 irreducible k-points) to 9 s (544 irreducible k-points) on 4 vCPUs (AMD EPYC), summing to 30 s.", "Together these used 53 vCPU-minutes."]}}